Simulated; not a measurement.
{"formula": "ScCrC2", "space_group": "P6_3/mmc", "property": "orbital make-up of the electronic states", "method": {"name": "r²SCAN, with Löwdin's projections of the states", "program": "our DFT code", "known_error": "In our tests on 61 crystals, our DFT code and VASP agreed within 0.05 eV on a centre and 1 point on a share nine times in ten, but another choice of orbitals often changes a share by 10 to 60% of itself, and typically moves a centre by 0.1 eV, or by 0.3 for an early metal's d and 0.7 for a metal's p."}, "notes": ["Our DFT code projects the states on free atoms' orbitals, made orthogonal by Löwdin's method, and our own script averages over energy, so counts and shares are approximate.", "A shell's centre is the mean energy of the middle 80% of its filled states, over all its element's atoms, and its marks are the means around their 10% and 90% points. Its count includes its share of the bonds, so a formally empty shell has one too.", "Energies are from the Fermi level, and states are counted down to −17 eV. A shell may have gaps between its marks, so its centre is a mean and needn't be a level. Weight in a distant band can pull a mark far out, and the centre too.", "Densities of states are of both spins, and are converged to about 5%, except beside narrow peaks and in dips. Those at the Fermi level are averaged over about 0.1 eV, so beside a steep edge they take in its tail.", "The rest of the states lies in shells that aren't named, such as most elements' outer s, or in no orbital, as between the atoms. Most metals' empty p shells aren't projected on, so their neighbours' counts and shares take in part of that weight.", "The d shell of Sc is wide enough to take in part of the neighbours' states, so its weight in the filled states and at the Fermi level can be too high.", "The remaining notes are on the crystal's structure and ground state.", "r²SCAN puts the magnetic metals Cr, Fe and Co too low in energy beside many of their compounds, so one that has been made can seem unstable, most of all where that element is among its competing phases.", "r²SCAN can give a metal moments that are too large, or that the real one lacks, and can choose the wrong order."], "values": {"filled_shells": {"Sc 3d": {"electrons_per_atom": 1.8, "centre_eV": -3.36, "lower_mark_eV": -8.5, "upper_mark_eV": -0.5}, "Cr 3d": {"electrons_per_atom": 5.0, "centre_eV": -3.04, "lower_mark_eV": -7.8, "upper_mark_eV": -0.6}, "C 2p": {"electrons_per_atom": 3.3, "centre_eV": -5.14, "lower_mark_eV": -9.6, "upper_mark_eV": -2.4}}, "states_at_the_fermi_level_per_eV_per_atom": 0.37, "mean_states_per_eV_per_atom_in_ranges_from_the_fermi_level": {"−1.5 to 0 eV": 0.32, "−0.3 to 0 eV": 0.39, "0 to 0.3 eV": 0.44, "0 to 1.5 eV": 0.58}, "shares_at_the_fermi_level_percent": {"Cr 3d": 59, "Sc 3d": 25, "C 2p": 13, "the rest": 3}, "states_at_the_fermi_level_per_eV_per_atom_of_its_element": {"Sc 3d": 0.37, "Cr 3d": 0.87, "C 2p": 0.093}}, "structure": {"cell": {"a": 3.266, "c": 9.007}, "sites": [["Sc", "2a", 0, 0, 0], ["Cr", "2c", "1/3", "2/3", 0.25], ["C", "4f", "1/3", "2/3", 0.6651]], "relaxed_in": "r²SCAN", "starting_structure": "a calculated one from the Materials Project"}, "ground_state": {"method": "r²SCAN", "program": "our DFT code", "energy_above_hull_meV_per_atom": 1, "magnetic_order": "antiferromagnetic"}, "notes_on_the_results": {"notes": ["Within 1.5 eV of the Fermi level the density of states, per eV and atom and averaged over about 0.1 eV, is highest (0.74) at the upper end of that range. Within 1.5 eV of the Fermi level it is lowest (0.26) at −0.95 eV.", "The remaining notes are on the crystal's structure and ground state.", "The crystal's relaxation began in space group Pmmn with 16 atoms in the primitive cell, and ended within 0.03 Å of the higher symmetry of space group P6_3/mmc."]}, "run_times": {"this_property": ["Our DFT code, r²SCAN single point with density of states (32 atoms, 196 k-points, 1,152-point k-mesh for the density of states, spin-polarised): 3.0 min on 16 vCPUs (AMD EPYC)."]}}